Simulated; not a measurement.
{"formula": "Ba9Sn3N2", "space_group": "P-3m1", "property": "electric field gradients and quadrupole couplings", "method": {"name": "r²SCAN", "program": "dft", "known_error": "In our tests on 74 crystals, 83 quadrupole couplings of various elements lay typically 10% from the measured ones, and within 25% four times in five, though small ones can be far off."}, "notes": ["The gradients are for atoms at rest. Vzz is the tensor's principal value of largest size. A coupling is the size of eQVzz/h, for the isotope's tabulated quadrupole moment Q (Stone, IAEA, INDC(NDS)-0833, 2021). A site's number counts its element's sites in the structure's order.", "Spin–orbit coupling is left out, which can move the gradients at and beside Sn. In our tests it moved some heavy elements' by next to nothing, and Bi's in Bi₂Se₃ by over half.", "At Ba1, Ba2, Sn1 and Sn2, a coarser mesh of k-points may change the gradient by up to a quarter, or by 0.04 × 10²¹ V/m² where it is small."], "caution": "The crystal's structure or ground state is in some doubt; see the notes after the results.", "structure": {"cell": {"a": 7.828, "c": 9.646}, "sites": [["Ba", "3e", 0.5, 0, 0], ["Ba", "6i", 0.1748, 0.8252, 0.3229], ["Sn", "1a", 0, 0, 0], ["Sn", "2d", "1/3", "2/3", 0.665], ["N", "2d", "1/3", "2/3", 0.1831]], "relaxed_in": "r²SCAN", "starting_structure": "a calculated one from the Alexandria database"}, "values": {"sites": {"Ba1": {"Vzz_1e21_V_per_m2": -14.5, "asymmetry": 0.07, "isotope": "137Ba", "quadrupole_coupling_size_MHz": 82.9, "highest_NQR_line_MHz": 41.5}, "Ba2": {"Vzz_1e21_V_per_m2": 5.98, "asymmetry": 0.0, "isotope": "137Ba", "quadrupole_coupling_size_MHz": 34.1, "highest_NQR_line_MHz": 17.1}, "Sn1": {"Vzz_1e21_V_per_m2": 1.41, "asymmetry": 0.0}, "Sn2": {"Vzz_1e21_V_per_m2": -0.49, "asymmetry": 0.0}, "N": {"Vzz_1e21_V_per_m2": 0.06, "asymmetry": 0.0, "Vzz_axis": "along c", "isotope": "14N", "quadrupole_coupling_size_MHz": 0.032, "highest_NQR_line_MHz": 0.024}}}, "ground_state": {"method": "r²SCAN", "program": "dft", "energy_above_hull_meV_per_atom": 0, "magnetic_order": "none"}, "notes_on_the_results": {"notes": ["By Löwdin's projections, N's p orbital along the axis of Vzz holds 1.38 electrons, and the two across it 1.37 each on average. These counts move charge from anions to cations, so they compare only between sites with like neighbours, and to about 0.03 electron. In our tests an imbalance of under 0.2 electron followed the gradient poorly.", "The remaining notes are on the crystal's structure and ground state.", "The ground state's bands, in r²SCAN, touch or overlap only slightly, and that functional can close a real gap."]}, "run_times": {"this_property": ["r²SCAN single point with electric field gradients, 2 runs (14 atoms): 11 s (240 k-points) and 16 s (448 k-points) on 16 vCPUs (AMD EPYC).", "r²SCAN single point (14 atoms, 240 k-points): 22 s on 16 vCPUs (Intel Xeon).", "Together these used 13 vCPU-minutes."]}}